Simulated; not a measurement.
{"formula": "La2Rh3GaSi4", "space_group": "P-4m2", "property": "Bader charges", "method": {"name": "r²SCAN, with Bader's analysis of the density", "program": "our DFT code", "known_error": "In our tests on over 100 crystals, our DFT code's and VASP's mean charges of an element differed by 0.01 e in the median, and by about 0.3 e at most, in perchlorates, where our DFT code's match a calculation with all the electrons."}, "notes": ["Sites are numbered by element in the order of the structure's list, and are given only where an element's atoms differ by 0.05 e or more.", "A Bader charge is not an oxidation state: in a salt it's usually smaller, and in an alloy it also counts how the atoms share the space.", "Our own script averages the atoms' charges, and gives any maximum of the density on a bond between two like atoms of a non-metal or metalloid to those atoms.", "Electrons between the atoms, as in an electride, count as an atom's unless the density has a maximum there."], "structure": {"cell": {"a": 4.217, "c": 10.069}, "sites": [["La", "2g", 0, 0.5, 0.2557], ["Rh", "1a", 0, 0, 0], ["Rh", "2g", 0, 0.5, 0.6195], ["Ga", "1b", 0.5, 0.5, 0], ["Si", "1c", 0.5, 0.5, 0.5], ["Si", "1d", 0, 0, 0.5], ["Si", "2g", 0, 0.5, 0.8599]], "relaxed_in": "r²SCAN", "starting_structure": "a calculated one from the Alexandria database"}, "values": {"mean_charges_e": {"La": 1.55, "Rh": -1.23, "Ga": 0.06, "Si": 0.13}, "charges_of_unlike_sites_e": {"Rh1": -0.92, "Rh2": -1.38, "Si1": 0.43, "Si2": 0.41, "Si3": -0.16}, "mean_basin_volumes_Å3": {"La": 20.2, "Rh": 20.6, "Ga": 15.8, "Si": 15.2}}, "ground_state": {"method": "r²SCAN", "program": "our DFT code", "energy_above_hull_meV_per_atom": 60, "magnetic_order": "none"}, "run_times": {"this_property": ["Our DFT code, r²SCAN single point with Bader charges (10 atoms, 486 k-points): 40 s on 4 vCPUs (Intel Xeon)."]}}